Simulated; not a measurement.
{"formula": "LaRuIrP2", "space_group": "P4/nmm", "property": "relaxed structure and formation energy", "method": {"name": "r²SCAN", "program": "dft", "known_error": "On compounds other than oxides and halides in our tests, it missed measured formation enthalpies by 0.06 eV per atom and volumes by 1.6% on average. Its competing phases and elements may have used one too. Put on one zero, their energies agreed within 0.13 meV per atom in nine of ten, but about one magnetic run in fifty ended in another state."}, "notes": ["A learned potential took the relaxation's first steps, and DFT finished it. No distortion of lower symmetry was looked for, except any that an order of spins or orbitals brings, so the crystal may be unstable against one.", "The values with spin–orbit coupling rest on a further run, with no atom moved. All the others leave it out.", "The hull is built from a list of measured and predicted phases of these elements, in the same method. Most of those were relaxed by a learned potential and then loosely by DFT, which in a few left the potential's cell as it was.", "In our tests the cohesive energies of 22 transition metals missed by 0.4 eV per atom on average, and a compound carries its elements' errors in proportion.", "The states at the Fermi level are averaged over about 0.1 eV.", "A label such as P1 counts that element's sites, in the structure's order.", "Our list of phases has no other structure of this formula, so none was compared."], "structure": {"origin_choice": 2, "cell": {"a": 4.23, "c": 9.491}, "sites": [["La", "2c", 0.25, 0.25, 0.2603], ["Ru", "2a", 0.75, 0.25, 0], ["Ir", "2c", 0.25, 0.25, 0.6115], ["P", "2b", 0.75, 0.25, 0.5], ["P", "2c", 0.25, 0.25, 0.8766]], "relaxed_in": "r²SCAN", "before_relaxation": {"source": "a calculated one from the Open Quantum Materials Database", "space_group": "P4/nmm", "origin_choice": 2, "cell": {"a": 4.24, "c": 9.526}, "sites": [["La", "2c", 0.25, 0.25, 0.2598], ["Ru", "2a", 0.75, 0.25, 0], ["Ir", "2c", 0.25, 0.25, 0.6131], ["P", "2b", 0.75, 0.25, 0.5], ["P", "2c", 0.25, 0.25, 0.8751]]}}, "values": {"formation_energy_eV_per_atom": -1.162, "energy_above_hull_meV_per_atom": 0, "cohesive_energy_eV_per_atom": 5.99, "band_gap_eV": 0.0, "states_at_fermi_level_per_eV_per_atom": 0.29, "unenhanced_sommerfeld_coefficient_mJ_per_K2_per_mol_of_atoms": 0.68, "density_g_per_cm3": 9.66, "volume_Å3_per_atom": 16.98, "magnetic_order": "none", "formation_energy_with_spin_orbit_eV_per_atom": -1.158, "band_gap_with_spin_orbit_eV": 0.0, "states_at_fermi_level_with_spin_orbit_per_eV_per_atom": 0.3, "dimensions_of_bonding": 3, "is_polar": false, "nearest_neighbours_Å": {"Ir–P": 2.37, "Ru–P": 2.42, "La–P": 3.11}, "neighbours": {"La": "8 P (4 at 3.11 and 4 at 3.26 Å), 5 Ir (4 at 3.23 and 1 at 3.33 Å) and 4 Ru at 3.25 Å [1 more P at 3.64 Å]", "Ru": "4 P at 2.42 Å, 4 Ru at 2.99 Å and 4 La at 3.25 Å [RuP₄ tetrahedron, angles 104 to 122°]", "Ir": "5 P (4 at 2.37 and 1 at 2.52 Å) and 5 La (4 at 3.23 and 1 at 3.33 Å) [distorted IrP₅ square pyramid]", "P1": "4 Ir at 2.37 Å and 4 La at 3.11 Å", "P2": "4 Ru at 2.42 Å, 1 Ir at 2.52 Å and 4 La at 3.26 Å"}, "shortest_distances_of_other_pairs_Å": {"Ir–Ir": 3.66}, "lowest_mixture_of_other_formulas": [{"formula": "La2RuIr3P4", "space_group": "P-4m2", "share_of_atoms": 0.667, "formation_energy_eV_per_atom": -1.158, "structure_is_from": "Alexandria"}, {"formula": "LaRu2P2", "space_group": "I4/mmm", "share_of_atoms": 0.333, "formation_energy_eV_per_atom": -1.155, "structure_is_from": "the Materials Project"}], "energy_above_that_mixture_meV_per_atom": -5}, "notes_on_the_results": {"notes": ["Through its 8 P, La shares faces with 4 La and 5 Ir, edges with 4 La and 4 Ru, and corners with 4 La, 8 Ru and 4 Ir. Through its 4 P, Ru shares edges with 4 La and 4 Ru, and corners with 8 La, 4 Ru (Ru–P–Ru 122°) and 4 Ir. Through its 5 P, Ir shares faces with 5 La, edges with 4 Ir, and corners with 4 La, 4 Ru and 4 Ir (Ir–P–Ir 127°).", "The formation energy is relative to double hcp La, hcp Ru, fcc Ir and black P (measured enthalpies usually start from red P or else from white P, which lies higher).", "No lower state came from starting with parallel or opposed spins.", "Its electrons could fill whole bands, but these overlap the next by at least 1.87 eV."]}, "run_times": {"relaxation_and_ground_state": ["The learned potential PET-MAD, first guess at the structure, which DFT may not use (10 atoms): 20 s on 4 vCPUs (AMD EPYC).", "r²SCAN single point, 10 runs: from 9 s (10 atoms, 196 k-points, light settings) to 52 s (20 atoms, 98 k-points, spin-polarised, light settings) on 4 vCPUs (AMD EPYC), summing to 2.9 min.", "r²SCAN single point, 2 runs (20 atoms, spin-polarised, light settings): 15 s (100 k-points) and 17 s (108 k-points) on 16 vCPUs (AMD EPYC).", "r²SCAN relaxation (10 atoms, 256 k-points, 5 steps): 11 s on 16 vCPUs (AMD EPYC).", "r²SCAN single point with band energies (10 atoms, 294 k-points, bands at 144 k-points): 7 s on 16 vCPUs (AMD EPYC).", "r²SCAN single point with density of states (10 atoms, 147 k-points, 1,176-point k-mesh for the density of states): 16 s on 4 vCPUs (AMD EPYC).", "r²SCAN+SOC single point with density of states (10 atoms, 147 k-points, 1,176-point k-mesh for the density of states): 25 s on 16 vCPUs (AMD EPYC).", "Together these used 34 vCPU-minutes."]}}